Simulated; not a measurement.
{"formula": "Ba3SrNb2O9", "space_group": "P6_3/m", "property": "vacancy", "of": {"defect": "Sr vacancy", "charge": 0}, "method": {"name": "r²SCAN supercell, relaxed in a fixed cell", "program": "dft", "known_error": "In 25 pure metals the vacancy's energy was 0.3 eV from the measured one on average and up to 1.1 eV off, and five vacancies other than O's in compounds with a gap were 0.2 to 1.1 eV too low; no alloy or metallic compound was checked, and of magnetic compounds only two oxides, whose O vacancies were 0.3 and 0.9 eV too high."}, "notes": ["Only the neutral defect was calculated, though in a crystal with a gap a charged one may cost less.", "The remaining notes are on the crystal's structure and ground state.", "In a wide-gap oxide of Ti, V, Nb, Ta, Mo or W, the gap in r²SCAN is typically 0 to 15% below the measured edge of absorption, by our tests."], "structure": {"cell": {"a": 6.077, "c": 15.499}, "sites": [["Ba", "2a", 0, 0, 0.25], ["Ba", "4f", "1/3", "2/3", 0.122], ["Sr", "2b", 0, 0, 0], ["Nb", "4f", "1/3", "2/3", 0.654], ["O", "6h", 0.4754, 0.0425, 0.25], ["O", "12i", 0.1156, 0.354, 0.5993]], "relaxed_in": "r²SCAN", "starting_structure": "a measured one from the Crystallography Open Database"}, "values": {"formation_energy_with_its_atom_put_in_its_element_eV": null, "element_as": null, "change_of_net_moment_muB": null}, "ground_state": {"method": "r²SCAN", "program": "dft", "energy_above_hull_meV_per_atom": 0, "magnetic_order": "none"}, "notes_on_the_results": {"notes": ["Its energy isn't settled. Of the 57 atoms over 5.1 Å away, it moves 4 by more than the 0.5 Å that is allowed. The largest such move is O's 0.93 Å, so the supercell may be too small for it, or the crystal unstable. In a supercell of 90 atoms that repeats every 10.5 Å, the calculation gave 9.01 eV for the vacancy, against fcc Sr (space group Fm-3m, ferromagnetic in r²SCAN, unlike the real metal; the moments lower that metal by about 8 meV per Sr atom). A lone vacancy's energy in this crystal may be very different, so nothing here counts as a value. A learned potential (PET-OMat) gave DFT its first guess. Two further starting structures for DFT had a new bond between two of the vacancy's anions. One of those gave the lowest form."]}, "run_times": {"this_property": ["The learned potential PET-OMat, relaxations of a supercell with a vacancy (89 atoms, 1 defect position): 97 s on 16 vCPUs (AMD EPYC).", "r²SCAN relaxation in a fixed cell, 7 runs (2×2×2 k-mesh): from 30 s (89 atoms, 7 steps) to 5.7 min (89 atoms, 22 steps) on 16 vCPUs (Intel Xeon), summing to 13 min.", "r²SCAN single point, 10 runs (89 atoms): from 20 s (2×2×2 k-mesh) to 1.7 min (18 k-points) on 16 vCPUs (Intel Xeon), summing to 11 min.", "r²SCAN single point, 2 runs (30 atoms): 28 s (24 k-points) and 39 s (54 k-points) on 4 vCPUs (Intel Xeon).", "Together these used 6.8 vCPU-hours.", "Its runs, timed or not, include those on the perfect crystal, but not any shared ones behind its element's energy."]}}